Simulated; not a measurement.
{"formula": "LaB5O9", "space_group": "P2_1/c", "property": "lattice thermal conductivity", "of": {"temperature_K": 300}, "method": {"name": "the phonons' Boltzmann equation with three-phonon, four-phonon and isotope scattering, and wave-like tunnelling between branches, on forces from r²SCAN", "program": "The DFT code, phono3py 4.13 and FourPhonon 1.3, with our own scripts for the force constants", "known_error": "In our test of r²SCAN near 300 K on 44 crystals that are bonded in three dimensions, it lay typically 13% above single crystals' measured values and 50% above polycrystals', and one in ten was off by a factor of 2."}, "notes": ["The conductivity is a mean over directions, for the perfect lattice as it is at 0 K, whether or not that survives to this temperature.", "The force constants were fitted to the forces in 70 randomly displaced supercells, with Born charges found by perturbation theory with r²SCAN.", "The strongest bonds set the cubic forces' share, which says little of a loosely held atom.", "The carriers' medians are weighted by the heat that each mode carries, and that of the free path needn't be the product of the other two. These medians follow whichever modes still carry the heat, so more scattering can raise them.", "Branches are counted from the lowest at each wavevector.", "The phonons' mesh has 75 wavevectors, and a listed mode's share of the heat is that of all its equivalent wavevectors together. The modes nearest Γ also stand for the longer waves that the mesh misses, so their shares, and those of the lowest frequencies, depend on the mesh.", "Tunnelling between branches is in the conductivity, and is left out of the shares of the heat and of the medians.", "Wavevectors q are in the reciprocal axes of the conventional cell.", "The remaining notes are on the crystal's structure and ground state.", "The gap in r²SCAN is typically 20 to 30% too narrow, by our tests."], "values": {"conductivity_W_per_m_K": 3.9, "conductivity_by_axis_W_per_m_K": {"a": 4.5, "b": 2.9, "c": 4.1}, "principal_conductivities_W_per_m_K": [2.9, 4.1, 4.6], "isotopically_pure_conductivity_W_per_m_K": 3.9, "conductivity_in_100_nm_grains_W_per_m_K": 2.8, "conductivity_by_axis_within_one_100_nm_grain_W_per_m_K": {"a": 3.5, "b": 2.0, "c": 2.9}, "frequency_below_which_heat_is_carried_in_100_nm_grains_cm-1": {"50%": 78, "90%": 458}, "percent_of_heat_by_the_lowest_three_branches_in_100_nm_grains": 56, "lattice_thermal_diffusivity_mm2_per_s": 1.8, "isochoric_heat_capacity_MJ_per_m3_K": 2.19, "heat_carriers": {"median_free_path_nm": 39, "median_speed_km_per_s": 3.1, "median_lifetime_ps": 10, "percent_of_heat_capacity_that_carries_half_the_heat": 0.7}, "frequency_below_which_heat_is_carried_cm-1": {"50%": 62, "90%": 281}, "percent_of_heat_by_frequency_cm-1": {"0 to 100": 76, "100 to 200": 11, "200 to 300": 3, "300 to 400": 2, "400 to 500": 1, "500 to 600": 3, "over 600": 3}, "percent_of_heat_by_branch": {"1": 26, "2": 30, "3": 11, "4": 5, "5": 3, "6": 1, "7 to 180": 23}, "modes_that_carry_the_most_heat": [{"branch": 2, "at": "q = (0, 1/3, 0)", "equivalent_wavevectors": 2, "frequency_cm-1": 41, "speed_km_per_s": 3.9, "lifetime_ps": 26, "percent_of_heat": 4.2}, {"branch": 1, "at": "q = (0, 0, 1/5)", "equivalent_wavevectors": 2, "frequency_cm-1": 29, "speed_km_per_s": 3.8, "lifetime_ps": 36, "percent_of_heat": 4.2}, {"branch": 2, "at": "q = (0, 0, 1/5)", "equivalent_wavevectors": 2, "frequency_cm-1": 34, "speed_km_per_s": 3.7, "lifetime_ps": 37, "percent_of_heat": 4.1}, {"branch": 2, "at": "q = (1/5, 0, 0)", "equivalent_wavevectors": 2, "frequency_cm-1": 42, "speed_km_per_s": 3.8, "lifetime_ps": 22, "percent_of_heat": 3.5}, {"branch": 3, "at": "q = (0, 0, 1/5)", "equivalent_wavevectors": 2, "frequency_cm-1": 51, "speed_km_per_s": 5.2, "lifetime_ps": 16, "percent_of_heat": 3.5}, {"branch": 2, "at": "q = (1/5, 0, −1/5)", "equivalent_wavevectors": 2, "frequency_cm-1": 49, "speed_km_per_s": 4.2, "lifetime_ps": 17, "percent_of_heat": 3.1}, {"branch": 2, "at": "q = (0, 1/3, 1/5)", "equivalent_wavevectors": 4, "frequency_cm-1": 46, "speed_km_per_s": 3.5, "lifetime_ps": 15, "percent_of_heat": 3.0}, {"branch": 1, "at": "q = (1/5, 0, 0)", "equivalent_wavevectors": 2, "frequency_cm-1": 36, "speed_km_per_s": 3.4, "lifetime_ps": 24, "percent_of_heat": 3.0}], "heat_capacity_weighted_anharmonic_linewidth_percent_of_frequency": 1.1, "cubic_forces_at_classical_thermal_displacements_percent_of_harmonic": 12, "four_phonon_percent_of_heat_carrying_phonons_scattering": 6, "tunnelling_percent_of_conductivity": 10}, "structure": {"cell": {"a": 6.45, "b": 11.719, "c": 8.182, "beta": 105.12}, "sites": [["La", "4e", 0.2494, 0.1742, 0.3582], ["B", "4e", 0.1457, 0.0351, 0.7447], ["B", "4e", 0.1886, 0.6299, 0.9083], ["B", "4e", 0.2262, 0.7482, 0.1695], ["B", "4e", 0.2889, 0.0539, 0.0446], ["B", "4e", 0.4821, 0.5983, 0.7738], ["O", "4e", 0.0674, 0.5254, 0.8386], ["O", "4e", 0.1115, 0.7222, 0.7823], ["O", "4e", 0.1379, 0.6601, 0.0659], ["O", "4e", 0.2194, 0.5137, 0.4025], ["O", "4e", 0.2402, 0.1663, 0.0466], ["O", "4e", 0.2792, 0.0999, 0.6758], ["O", "4e", 0.4011, 0.0095, 0.1973], ["O", "4e", 0.4127, 0.699, 0.6629], ["O", "4e", 0.4161, 0.6127, 0.9302]], "relaxed_in": "r²SCAN", "starting_structure": "a measured one from the Crystallography Open Database"}, "ground_state": {"method": "r²SCAN", "program": "dft", "energy_above_hull_meV_per_atom": 0, "magnetic_order": "none"}, "notes_on_the_results": {"notes": ["The direction of the lowest principal value lies along b.", "The conductivity would be 7% higher without four-phonon scattering, and 1% lower in the relaxation-time approximation.", "Our own correction for the longest sound waves, which phono3py's mesh samples poorly, gives 19% of the conductivity.", "The grains' walls are taken to scatter every phonon. The conductivity in grains includes 0.38 W/(m K) of tunnelling, which was calculated again with the walls' scattering added to the modes' widths. The values by axis within one grain include tunnelling.", "Tunnelling isn't calculated again for the mean values without four-phonon scattering and with one isotope of each element, but is held at 0.38 W/(m K).", "By the fitted force constants, the lowest optical mode at Γ is 72 cm⁻¹, with 52% of its kinetic energy on La, 37% on O and 11% on B; and the lowest mode of the waves that double the cell, at q = (0, 1/2, 0), is 45 cm⁻¹, with 43% of its kinetic energy on La, 42% on O and 15% on B. A mode can be low because its atoms are heavy, so these shares needn't show which atom is held most loosely.", "A separate calculation of its harmonic spectrum, by frozen waves, found no imaginary mode at its own wavevectors."]}, "run_times": {"this_property": ["Drawing of randomly displaced supercells: 12 s on 4 vCPUs (AMD EPYC).", "r²SCAN single point, 74 runs: from 8 s (180 atoms, 1 k-point) to 71 s (300 atoms, 2 k-points) on 16 vCPUs, summing to 27 min.", "r²SCAN DFPT permittivity and Born charges with their ground state (60 atoms, 20 k-points, further k-points of its own for the field's response): 30 s on 16 vCPUs (AMD EPYC).", "phono3py and FourPhonon, phonon Boltzmann transport with three-phonon scattering and randomly sampled four-phonon processes, after a fit of force constants to given forces (60 atoms, 75 three-phonon q-points): 33 min on 32 vCPUs (AMD EPYC).", "Together these used 25 vCPU-hours."]}}